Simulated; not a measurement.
{"material": "amorphous SiO₂/largely crystalline HfO₂ with an oxide layer of 50% Mg and 50% Zr", "family": "dipole layers between amorphous silica and largely crystalline hafnia", "design": {"dopant": "Zr", "codopant": "Mg", "share": 50}, "added_cations_1e14_per_cm2": {"Mg": 3.63, "Zr": 3.63}, "method": "Learned potentials made this structure. NEP89 quenched the two films, and PET-MAD relaxed them, and then, with every mass set to 25 u, melted the middle of the stack at 5000 K, held it at 3200 K for 4.5 ps, cooled it to 1400 K in 9 ps and then to 100 K, and relaxed it. r²SCAN at 500 eV (PAW, Γ point, dipole correction) then relaxed it for up to 12 steps, towards 0.12 eV/Å. Atoms tagged 0 stayed where the potentials put them, and those tagged 2 moved as one body. The undoped stacks' and crystalline oxides' values were calculated beforehand in the DFT code, with the same PAW files. A threshold shift is the vacuum step of a blank, which is the same stack with a layer of HfO₂, less this stack's.", "check_against_measurements": "This method missed its check: for six elements, differences between mean shifts were 0.32 V off, where 0.25 was allowed and predicting no change gives 0.44. That supports a large change's direction, and not its size. The other quantities are unchecked. No measured shift was compared for Zr.", "limits": "There is no silicon channel, gate metal or fixed charge, and the layer was put at the interface by hand. The potentials have no explicit long-range electrostatics. PET-MAD's energies favour large dipoles more than r²SCAN's do, so it probably exaggerates differences between layers. The slab's free faces can set its gap. The melt's height is fixed by an assumed volume for each oxide, which the added thickness mostly repeats.", "note": "This is one small glass. Its step scatters from glass to glass by 0.6 to 1.2 V, depending on the layer, so only the mean of many is a prediction. A state's shares are as the DFT code divides it among the atoms, and another division would give other shares.", "zero_of_the_shifts": "The blank only adds HfO₂ to HfO₂, which should shift nothing, yet its vacuum step lies 0.26 ± 0.05 V from that of the stack with no layer, for an unknown cause. So the zero of these shifts is unsure by about that much, and those from the blank were mostly more negative than the measured ones. This layer's mean shift is negative from the blank and positive from the stack with no layer, so the calculation doesn't show which way it moves a threshold.", "threshold_shift_of_all_cells_V": {"mean": -0.186, "standard_error": 0.068, "cells": 127, "mean_from_the_stack_with_no_layer": 0.075}, "r2SCAN": {"vacuum_step_hafnia_less_silica_eV": -1.575, "slab_gap_eV": 3.813, "highest_filled_state_shares": {"Si": 0.04, "O": 0.94, "Hf": 0.0, "Mg": 0.01, "Zr": 0.0}, "lowest_empty_state_shares": {"Si": 0.01, "O": 0.34, "Hf": 0.12, "Mg": 0.01, "Zr": 0.52}, "threshold_shift_V": 0.954, "largest_force_left_eV_per_angstrom": 0.113, "dopants": {"Mg": {"effective_coordination_number": 4.11, "oxygen_bond_angstrom": 2.013, "share_of_its_oxygens_on_Si": 0.64, "share_of_its_oxygens_on_Hf": 0.29}, "Zr": {"effective_coordination_number": 5.68, "oxygen_bond_angstrom": 2.099, "share_of_its_oxygens_on_Si": 0.41, "share_of_its_oxygens_on_Hf": 0.68}}, "Si_O_Si_bridges": 40, "oxygens_on_one_Si": 16, "O_O_bonds": 0}, "structure_from_the_learned_potentials": {"cell_angstrom": [10.5, 10.5, 29.0], "elements": "Si O O Si Si O O O O Si O O O Si O Si O Si O O O O Si O Si Si Si Si O O Si O O O Si Si Si Si O O O O Si O O O Si O O O O O O O O Si O O O O O O O O O Si O Si O Si O Si O O O Hf O O Hf O Hf Hf Hf O O Hf Hf O Hf O O O Hf O Hf O O O O O Hf Hf O O Hf O Hf O O O O O O Hf Hf O O Hf O O O O O Hf O Hf O O O Hf O Hf O O O Hf Hf O O Hf O O O O O O Mg Zr O O O O Mg Zr Mg O O Zr O Zr O O Mg O", "tags": "01111010111010101101110001110011001101001000010100111111110111100010000121221121212121122221121111212221221111211112212212112222221221121211212111111111111111111111", "positions_angstrom": [[6.169, 8.598, 8.766], [0.689, 0.025, 12.092], [9.738, 3.094, 10.06], [9.772, 10.055, 11.451], [6.385, 4.597, 14.516], [3.147, 6.063, 7.007], [3.152, 7.991, 11.381], [7.966, 6.501, 6.264], [5.481, 7.942, 10.04], [8.405, 9.716, 14.405], [5.048, 1.354, 15.316], [3.481, 0.656, 8.427], [7.286, 3.252, 14.277], [1.668, 5.991, 7.697], [7.489, 8.386, 14.437], [1.436, 3.488, 6.398], [5.595, 7.427, 12.482], [1.618, 1.058, 12.909], [7.749, 8.847, 8.957], [2.941, 3.273, 14.588], [5.027, 1.104, 10.442], [4.496, 9.726, 13.049], [9.06, 3.06, 6.744], [9.16, 4.525, 7.388], [2.323, 1.757, 8.614], [0.312, 6.088, 13.043], [4.717, 4.796, 11.907], [2.37, 6.677, 10.805], [2.502, 4.258, 5.385], [5.231, 5.897, 5.607], [8.743, 7.822, 9.738], [7.836, 7.136, 10.987], [0.892, 1.212, 9.136], [1.892, 6.64, 9.177], [6.205, 6.956, 11.079], [1.434, 3.528, 14.182], [6.396, 6.218, 6.751], [10.403, 2.246, 16.64], [6.425, 4.864, 7.688], [9.197, 1.808, 7.777], [10.35, 7.194, 14.169], [5.918, 7.503, 7.606], [6.14, 3.351, 7.111], [2.119, 2.193, 7.062], [5.834, 2.175, 8.181], [2.964, 2.717, 9.779], [3.899, 4.96, 6.034], [3.326, 5.44, 11.326], [10.445, 3.09, 5.803], [4.702, 3.563, 6.362], [1.308, 5.056, 13.77], [2.909, 1.277, 12.007], [0.993, 6.579, 11.666], [7.297, 5.881, 14.801], [5.897, 5.383, 10.928], [3.853, 2.069, 11.008], [4.627, 3.221, 11.764], [9.208, 0.606, 10.345], [7.493, 2.953, 6.228], [3.507, 7.494, 14.028], [8.896, 9.85, 12.828], [9.853, 8.64, 10.602], [0.824, 2.596, 12.921], [9.209, 6.753, 8.595], [0.376, 6.528, 6.776], [5.028, 0.92, 8.845], [7.403, 0.428, 14.784], [9.854, 1.72, 9.259], [5.696, 10.062, 8.345], [9.309, 6.097, 7.146], [1.32, 4.409, 7.758], [4.133, 8.238, 12.711], [7.209, 10.147, 21.798], [7.354, 8.725, 17.78], [1.956, 2.412, 23.563], [5.46, 3.783, 22.088], [2.647, 3.011, 17.429], [1.862, 3.567, 19.864], [3.711, 6.367, 23.191], [1.74, 8.841, 19.958], [1.959, 3.782, 22.09], [5.379, 9.845, 18.146], [8.959, 9.034, 22.09], [9.1, 0.996, 19.191], [5.462, 5.222, 23.614], [6.905, 2.117, 19.386], [0.094, 7.492, 19.555], [7.208, 7.622, 21.606], [0.211, 6.368, 23.191], [0.206, 7.62, 21.606], [8.959, 7.663, 23.564], [5.567, 8.714, 19.86], [1.96, 9.878, 18.241], [5.461, 10.472, 23.613], [3.73, 2.25, 19.214], [5.286, 0.868, 19.658], [5.667, 6.194, 19.606], [9.026, 3.504, 20.0], [1.956, 7.662, 23.566], [8.932, 1.658, 16.438], [1.958, 9.032, 22.092], [7.211, 6.368, 23.19], [3.704, 7.62, 21.607], [6.95, 0.697, 17.7], [0.209, 1.119, 23.188], [0.209, 10.146, 21.8], [0.28, 2.12, 19.587], [8.969, 6.216, 19.9], [3.616, 0.497, 17.67], [5.216, 4.956, 13.438], [0.205, 2.37, 21.604], [1.961, 8.932, 16.245], [10.395, 6.147, 17.702], [8.937, 4.832, 18.454], [7.303, 7.463, 19.478], [8.959, 10.472, 23.614], [3.703, 2.37, 21.604], [1.834, 4.861, 18.009], [0.211, 4.898, 21.801], [1.96, 10.471, 23.614], [10.482, 3.415, 17.858], [5.457, 2.413, 23.559], [1.812, 6.305, 19.512], [3.819, 6.996, 19.607], [1.962, 5.22, 23.615], [3.71, 1.119, 23.189], [8.956, 2.413, 23.56], [3.71, 4.897, 21.8], [5.457, 7.663, 23.562], [8.96, 3.784, 22.088], [7.452, 6.057, 17.804], [7.21, 1.12, 23.187], [3.709, 10.146, 21.8], [1.966, 0.981, 19.58], [3.729, 5.17, 18.506], [5.459, 9.034, 22.089], [5.653, 4.797, 17.898], [7.205, 2.372, 21.603], [5.494, 3.529, 19.971], [8.842, 10.252, 17.608], [8.96, 5.222, 23.614], [8.93, 8.77, 19.97], [7.21, 4.899, 21.798], [5.182, 9.096, 16.16], [5.71, 4.095, 15.918], [0.032, 8.825, 17.927], [6.816, 7.376, 16.121], [3.222, 1.737, 15.851], [0.679, 0.973, 17.307], [9.489, 9.472, 15.649], [7.492, 3.473, 17.87], [5.216, 2.65, 17.791], [8.231, 6.838, 13.435], [0.468, 7.671, 16.141], [5.616, 10.129, 14.501], [1.975, 0.784, 14.456], [3.608, 8.426, 18.19], [3.692, 7.636, 15.992], [2.055, 6.297, 16.448], [6.791, 2.205, 15.996], [9.436, 5.33, 12.648], [0.448, 3.124, 15.416], [9.752, 3.587, 11.832], [5.113, 6.46, 16.712]]}, "structure_after_r2SCAN": {"cell_angstrom": [10.5, 10.5, 29.0], "elements": "Si O O Si Si O O O O Si O O O Si O Si O Si O O O O Si O Si Si Si Si O O Si O O O Si Si Si Si O O O O Si O O O Si O O O O O O O O Si O O O O O O O O O Si O Si O Si O Si O O O Hf O O Hf O Hf Hf Hf O O Hf Hf O Hf O O O Hf O Hf O O O O O Hf Hf O O Hf O Hf O O O O O O Hf Hf O O Hf O O O O O Hf O Hf O O O Hf O Hf O O O Hf Hf O O Hf O O O O O O Mg Zr O O O O Mg Zr Mg O O Zr O Zr O O Mg O", "tags": "01111010111010101101110001110011001101001000010100111111110111100010000121221121212121122221121111212221221111211112212212112222221221121211212111111111111111111111", "positions_angstrom": [[6.169, 8.598, 8.766], [0.61, -0.078, 12.084], [9.649, 3.075, 10.055], [9.713, 10.001, 11.389], [6.353, 4.643, 14.314], [3.147, 6.063, 7.007], [2.976, 7.986, 11.212], [7.966, 6.501, 6.264], [5.367, 7.999, 9.985], [8.096, 9.724, 14.187], [4.861, 1.367, 15.031], [3.481, 0.656, 8.427], [7.257, 3.315, 14.013], [1.668, 5.991, 7.697], [7.093, 8.459, 14.182], [1.436, 3.488, 6.398], [5.378, 7.402, 12.367], [1.496, 1.05, 12.813], [7.749, 8.847, 8.957], [2.655, 3.431, 14.463], [5.004, 1.121, 10.441], [4.277, 9.741, 12.798], [9.06, 3.06, 6.744], [9.16, 4.525, 7.388], [2.323, 1.757, 8.614], [-0.025, 6.059, 12.844], [4.587, 4.796, 11.811], [2.224, 6.631, 10.778], [2.502, 4.258, 5.385], [5.231, 5.897, 5.607], [8.689, 7.782, 9.734], [7.672, 7.144, 10.941], [0.892, 1.212, 9.136], [1.892, 6.64, 9.177], [6.03, 6.949, 10.981], [1.134, 3.5, 14.026], [6.396, 6.218, 6.751], [10.028, 2.175, 16.419], [6.425, 4.864, 7.688], [9.197, 1.808, 7.777], [9.988, 7.242, 13.881], [5.918, 7.503, 7.606], [6.14, 3.351, 7.111], [2.119, 2.193, 7.062], [5.834, 2.175, 8.181], [2.986, 2.759, 9.719], [3.899, 4.96, 6.034], [3.158, 5.403, 11.34], [10.445, 3.09, 5.803], [4.702, 3.563, 6.362], [0.84, 5.022, 13.702], [2.761, 1.3, 11.882], [0.815, 6.508, 11.56], [7.224, 5.936, 14.675], [5.7, 5.391, 10.753], [3.803, 2.07, 10.975], [4.547, 3.212, 11.777], [9.201, 0.558, 10.279], [7.493, 2.953, 6.228], [3.204, 7.501, 13.784], [8.732, 9.809, 12.68], [9.806, 8.563, 10.598], [0.628, 2.544, 12.76], [9.209, 6.753, 8.595], [0.376, 6.528, 6.776], [5.028, 0.92, 8.845], [7.14, 0.489, 14.436], [9.854, 1.72, 9.259], [5.696, 10.062, 8.345], [9.309, 6.097, 7.146], [1.32, 4.409, 7.758], [3.924, 8.248, 12.526], [6.737, 10.136, 21.474], [6.906, 8.657, 17.482], [1.483, 2.401, 23.24], [4.987, 3.772, 21.764], [2.013, 2.937, 17.23], [1.376, 3.548, 19.601], [3.239, 6.356, 22.867], [1.324, 8.775, 19.648], [1.487, 3.771, 21.767], [4.95, 9.851, 17.839], [8.486, 9.022, 21.767], [8.588, 1.008, 19.015], [4.99, 5.21, 23.291], [6.602, 2.052, 19.154], [-0.362, 7.431, 19.248], [6.736, 7.61, 21.283], [-0.261, 6.357, 22.867], [-0.266, 7.609, 21.283], [8.487, 7.652, 23.24], [5.132, 8.737, 19.56], [1.549, 9.848, 17.939], [4.989, 10.461, 23.29], [3.279, 2.246, 18.944], [4.869, 0.908, 19.298], [5.148, 6.186, 19.307], [8.522, 3.489, 19.706], [1.484, 7.651, 23.242], [8.566, 1.587, 16.21], [1.486, 9.021, 21.768], [6.739, 6.357, 22.866], [3.232, 7.609, 21.284], [6.545, 0.67, 17.426], [-0.263, 1.108, 22.865], [-0.263, 10.135, 21.477], [-0.109, 2.075, 19.284], [8.498, 6.207, 19.601], [3.183, 0.465, 17.371], [5.174, 5.044, 13.286], [-0.267, 2.359, 21.281], [1.523, 8.909, 15.957], [9.922, 6.092, 17.409], [8.447, 4.796, 18.162], [6.799, 7.408, 19.172], [8.487, 10.46, 23.29], [3.23, 2.359, 21.281], [1.344, 4.838, 17.695], [-0.261, 4.886, 21.478], [1.488, 10.46, 23.291], [9.986, 3.377, 17.591], [4.984, 2.402, 23.236], [1.319, 6.24, 19.237], [3.3, 6.964, 19.299], [1.49, 5.209, 23.292], [3.237, 1.108, 22.865], [8.484, 2.402, 23.236], [3.237, 4.886, 21.477], [4.985, 7.652, 23.239], [8.487, 3.773, 21.765], [6.958, 5.988, 17.558], [6.738, 1.109, 22.863], [3.236, 10.135, 21.477], [1.559, 0.933, 19.339], [3.233, 5.156, 18.17], [4.986, 9.023, 21.766], [5.159, 4.747, 17.58], [6.732, 2.361, 21.28], [5.057, 3.48, 19.6], [8.42, 10.145, 17.5], [8.488, 5.211, 23.29], [8.459, 8.802, 19.586], [6.738, 4.888, 21.475], [4.789, 9.076, 15.881], [5.6, 4.08, 15.635], [-0.359, 8.762, 17.666], [6.399, 7.396, 15.837], [3.115, 1.932, 15.716], [0.151, 0.889, 17.224], [9.075, 9.434, 15.494], [7.001, 3.369, 17.628], [4.458, 2.744, 17.297], [7.97, 6.942, 13.202], [0.037, 7.653, 15.865], [5.355, 10.114, 14.267], [1.868, 0.868, 14.365], [3.188, 8.395, 17.888], [3.277, 7.624, 15.732], [1.62, 6.299, 16.186], [6.592, 2.178, 15.66], [9.101, 5.344, 12.406], [0.105, 3.003, 15.191], [9.35, 3.506, 11.825], [4.689, 6.401, 16.372]]}, "run_times": ["melt and quench of 2 cells with the learned potential PET-MAD, 64 runs (164 atoms): 2,145 to 4,724 s each on 4 vCPUs (AMD EPYC, Intel Xeon).", "r²SCAN relaxation, 127 runs (164 atoms): 98 to 1,416 s each on 16 vCPUs (AMD EPYC, Intel Xeon).", "HSE06 single point, 4 runs (164 atoms): 370 to 740 s each on 16 vCPUs (AMD EPYC, Intel Xeon)."]}